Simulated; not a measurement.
{"formula": "LiGeBO4", "space_group": "I-4", "property": "effective masses", "method": {"name": "r²SCAN without spin–orbit coupling or phonons, as the bare bands' conductivity masses, averaged over each edge's carriers at 300 K", "program": "The DFT code and BoltzTraP2 26.3.1", "known_error": "We have no test on bands as narrow as its holes', whose masses depend strongly on the functional, and whose real carriers often hop as small polarons, while in our tests the electrons' masses of 12 semiconductors were 8% off HSE06's."}, "notes": ["A carrier's mass is the harmonic mean over directions.", "The distance to the next band is the least at one k-point, among the states within 0.1 eV of the edge.", "Coordinates of k are in the reciprocal axes of the conventional cell.", "The remaining notes are on the crystal's structure and ground state.", "The gap in r²SCAN is typically 20 to 30% too narrow, by our tests."], "structure": {"cell": {"a": 4.496, "c": 6.909}, "sites": [["Li", "2a", 0, 0, 0], ["Ge", "2b", 0, 0, 0.5], ["B", "2c", 0, 0.5, 0.25], ["O", "8g", 0.1706, 0.287, 0.3679]], "relaxed_in": "r²SCAN", "starting_structure": "a measured one from the Crystallography Open Database"}, "values": {"electron_mass_mₑ": 0.6, "electron_masses_by_direction_mₑ": {"in the ab plane": 0.63, "along c": 0.54}, "electron_density_of_states_mass_mₑ": 0.59, "effective_density_of_conduction_states_at_300_K_per_cm3": 1.1e+19, "conduction_bottom_at": "Γ", "distance_to_the_next_conduction_band_eV": 2.89, "hole_mass_mₑ": 4.9, "hole_masses_by_direction_mₑ": {"in the ab plane": 3.9, "along c": 9.8}, "hole_density_of_states_mass_mₑ": 15, "effective_density_of_valence_states_at_300_K_per_cm3": 1.4e+21, "valence_top_at": "near k = (0.63, 0.07, 0)", "distance_to_the_next_valence_band_eV": 0.03}, "ground_state": {"method": "r²SCAN", "program": "dft", "energy_above_hull_meV_per_atom": 0, "magnetic_order": "none"}, "run_times": {"this_property": ["r²SCAN single point with band energies, 6 runs (7 atoms, 5×5×5 k-mesh): from 6 s (bands at 1 k-point) to 13 s (bands at 320 k-points) on 4 vCPUs (AMD EPYC), summing to 57 s.", "BoltzTraP2, band interpolation and Boltzmann transport (7 atoms, 3 bands, 454 irreducible k-points): 13 s on 4 vCPUs (AMD EPYC).", "Together these used 4.7 vCPU-minutes."]}}